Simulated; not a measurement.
{"fragment": "AlH2(Me-amd)", "formula": "AlC4H11N2", "abbreviations": {"Me-amd": "N,N'-dimethylacetamidinate, C4H9N2"}, "face": "RuAl(110)", "about": "Part of a network of reactions for the thermal atomic layer deposition of RuAl on itself. The slab was cut from the crystal at rev-vdW-DF2's lattice (a = 2.993 Å), and is 6.3 Å thick, with its lowest 50% of atoms held and Al and Ru outermost. In rev-vdW-DF2 its surface energy is 42% above that of the lowest face that was tried, (100), at chemical potentials midway between those of the film's equilibria with its two neighbouring solids. In rev-vdW-DF2's tests of this slab with Cl, CO and an adatom, a finer k-mesh than the energies' moved an energy of adsorption by up to 0.007 eV (0.4%), a wider cell (where the site was the same) by 0.01 eV (0.6%), and more held layers by 0.05 eV (2.7%), where the percentages are of those energies' mean size. The clean slab has no moment in rev-vdW-DF2, but r²SCAN+rVV10 has a magnetic state that is 1 meV an atom lower, which isn't used.", "method": "Plane-wave PAW DFT. rev-vdW-DF2 made the structures and vibrations, from starts that learned potentials proposed, and r²SCAN+rVV10, optB88-vdW and RPBE are single points on those structures. optB88-vdW is close kin to rev-vdW-DF2, so their agreement shows little, and RPBE has no dispersion, so it binds large fragments too weakly. A star marks what is adsorbed. Each fragment is alone in its cell on a clean face, where a film that grows is crowded and rough. Energies are electronic, with no zero-point energy unless they say so. The slab is Al32Ru32, with its lowest 32 atoms held, in a cell of 1.01 nm² by 25 Å, with a dipole correction. Its k-mesh is 2×2 shifted for structures and 3×3 for energies, which are extrapolated from a Gaussian smearing of 0.2 eV. Each energy had a search for lower electronic states. rev-vdW-DF2's also tested for a magnet, and the other methods have spin only where it found one. Free molecules and solids were relaxed in rev-vdW-DF2 too, in cells and meshes of their own, and each method has one cutoff for them and the slab. Atoms count as bonded within 1.22 times the sum of their covalent radii plus 0.1 Å, and hollows of different stacking aren't told apart. Wavenumbers are with the slab held still, so by the reduced mass the stretch of a bond to one of its atoms is too low, by up to about half where that atom is much the lighter.", "search": "The learned potential PET-MAD relaxed 112 starts, which were made by docking it at random sites. It then tried 96 changes to the lowest. Another learned potential relaxed 144 more starts. DFT relaxed 4 of the proposed structures.", "known_errors": ["Against 9 binding energies of H, O and small molecules on Ru, Rh and Ir, derived from measurements, the mean absolute error was 0.33 eV (29% of the mean size) in rev-vdW-DF2, 0.49 (43%) in r²SCAN+rVV10, 0.33 (29%) in optB88-vdW and 0.29 (25%) in RPBE. In rev-vdW-DF2, all of them were too strong. RPBE's error is mostly that of NH₃ and two alkanes, which it binds too weakly or not at all. In rev-vdW-DF2, 7 differences between them of over 0.2 eV (0.61 on average) were 25% off, and 100% had the right sign. So rev-vdW-DF2 missed our pass mark (0.2 eV and 25%, with differences under 50% off and 85% right in sign). Trends between faces are barely tested. No measured case had a halogen, a precursor or a large ligand, or was on Mo or a compound.", "In all 26 whole reactions that were checked against tabulated enthalpies (of metal halides, carbonyls and RuO₄), all four methods put the way from the gaseous precursor to the film too far uphill, by a mean 1.6 to 1.9 eV a molecule (47% to 57% of the mean size). Their spread doesn't show this error, and how it's shared among the steps is unknown.", "A random 75 early fragments were searched again, about three times as hard and from another seed. In rev-vdW-DF2 that found a state over 0.1 eV lower (3% of a mean formation energy) in 6 of them, by at most 0.8 eV. The larger ones among them had had about 50 to 65 starts on PET-MAD, where later ones have 112."], "first_starts_that_became_something_else_on_PET-MAD": {"AlH(Me-amd)* + H*": 51, "Al(Me-amd)* + 2 H*": 4, "AlH2* + Me-amd*": 3, "AlH* + Me-amd* + H*": 2}, "adsorption_energy_eV": {"reaction": "AlH2(Me-amd)(g) → AlH2(Me-amd)*", "rev-vdW-DF2": -3.94, "r²SCAN+rVV10": -4.41, "optB88-vdW": -3.82, "RPBE": -3.06, "range": "1.35 eV, 35% of their mean size (0.59 eV without RPBE)", "signs": "agree"}, "formation_energy_eV": {"reaction": "Al(solid) + 4 CH4(g) + 2 NH3(g) → AlH2(Me-amd)* + 5.5 H2(g)", "rev-vdW-DF2": 0.16, "r²SCAN+rVV10": 0.34, "optB88-vdW": 0.02, "RPBE": 1.92, "range": "1.90 eV, 311% of their mean size (0.32 eV without RPBE)", "signs": "too near zero to tell"}, "desorption": {"about": "Whole, by detailed balance with an ideal gas, assuming that every collision sticks with no barrier, on 15 sites a nm². It may react sooner. The adsorbate's atoms vibrate harmonically on a rigid slab, with imaginary modes and those under 50 cm⁻¹ raised to that, which understates the entropy of what is loosely bound.", "°C": [200, 300, 400], "rev-vdW-DF2_zero_point_change_on_adsorbing_eV": 0.01, "free_energy_of_adsorption_at_10_Pa_eV": {"rev-vdW-DF2": [-2.63, -2.37, -2.11], "r²SCAN+rVV10": [-3.1, -2.84, -2.58], "optB88-vdW": [-2.5, -2.24, -1.98], "RPBE": [-1.75, -1.48, -1.22]}, "log10_rate_constant_per_s": {"rev-vdW-DF2": [-24.1, -17.0, -12.0], "r²SCAN+rVV10": [-29.2, -21.1, -15.5], "optB88-vdW": [-22.8, -15.9, -11.0], "RPBE": [-14.7, -9.2, -5.4], "range": [14.5, 11.9, 10.1], "range_without_RPBE": [6.4, 5.2, 4.5]}}, "in_rev-vdW-DF2": {"bonded": "Al to 2 Al and 2 Ru; H to 1 Ru (×2)", "bonds_to_the_slab_Å": {"Al1–Ru(s)": [2.49, 2.49], "Al1–Al(s)": [2.94, 2.94], "H17–Ru(s)": [1.67], "H18–Ru(s)": [1.67]}, "own_bonds_Å": {"Al1–N6": 1.93, "C2–N6": 1.44, "Al1–C7": 2.36, "N6–C7": 1.34, "C7–C8": 1.5, "Al1–N12": 1.93, "C7–N12": 1.34, "N12–C13": 1.44, "Al1–H17": 1.97, "Al1–H18": 1.97}, "bader_charge_e": 0.61, "bader_charges_e": {"Al1": 2.17, "C2": 0.37, "N6": -1.35, "C7": 0.99, "C8": 0.02, "N12": -1.36, "C13": 0.37}, "work_function_eV": {"clean": 4.91, "with_it": 3.51}, "d_band_centre_of_the_bonded_atoms_when_clean_eV": -0.83, "largest_move_of_a_slab_atom_Å": 0.13, "wavenumbers_cm-1": "23 34 47 61 77 90 107 120 132 154 195 254 256 272 278 282 327 502 561 579 590 680 685 799 939 1011 1068 1086 1106 1126 1140 1257 1348 1385 1405 1423 1424 1441 1441 1445 1446 1497 1520 1745 1749 2887 2893 2929 2939 2953 2985 2989 3006 3055", "poses_and_their_eV_above_it_on_the_structures_mesh": [["Al to 2 Al and 2 Ru; H to 1 Ru (×2)", 0.0], ["Al to 1 Al and 2 Ru; N to 1 Ru; H to 1 Ru (×3)", 0.89]], "structure_Å": "Al1 0.00 0.00 2.03; C2 -2.00 1.44 4.09; H3 -1.67 2.31 4.69; H4 -2.71 0.85 4.70; H5 -2.55 1.83 3.22; N6 -0.89 0.65 3.61; C7 0.00 0.02 4.38; C8 0.03 0.01 5.88; H9 -0.09 -1.01 6.25; H10 1.00 0.38 6.24; H11 -0.77 0.64 6.30; N12 0.89 -0.63 3.62; C13 2.00 -1.41 4.12; H14 2.56 -1.81 3.27; H15 2.70 -0.80 4.73; H16 1.66 -2.26 4.74; H17 1.12 1.58 1.71; H18 -1.12 -1.58 1.71; Al(s) -1.71 1.21 -0.04; Al(s) 1.71 -1.21 -0.04; Ru(s) -0.90 -1.28 0.09; Ru(s) 0.90 1.27 0.08"}, "run_times": ["a search for a fragment's poses with the learned potential PET-MAD (82 atoms): 904 s on 16 vCPUs (Intel Xeon).", "relaxations with a learned potential, and not DFT (82 atoms): 26 s on one shared H100.", "rev-vdW-DF2 relaxation of a slab, 5 runs (64 to 82 atoms): 22 to 494 s each on 16 vCPUs (AMD EPYC, Intel Xeon).", "rev-vdW-DF2 single point on a slab, with a search for lower electronic states, 3 runs (64 to 82 atoms): 15 to 615 s each on 16 vCPUs (AMD EPYC, Intel Xeon).", "r²SCAN+rVV10 single point on a slab, with a search for lower electronic states, 2 runs (64 to 82 atoms): 202 to 481 s each on 16 vCPUs (Intel Xeon).", "optB88-vdW single point on a slab, with a search for lower electronic states, 2 runs (64 to 82 atoms): 29 to 68 s each on 16 vCPUs (AMD EPYC, Intel Xeon).", "RPBE single point on a slab, with a search for lower electronic states, 2 runs (64 to 82 atoms): 24 to 34 s each on 16 vCPUs (AMD EPYC).", "rev-vdW-DF2 force constants of an adsorbate by finite differences in the DFT code, 3 runs (82 atoms): 354 to 478 s each on 16 vCPUs (AMD EPYC, Intel Xeon)."]}